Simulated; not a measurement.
{"formula": "BaMgPt2Al", "space_group": "I-4m2", "property": "relaxed structure and formation energy", "method": {"name": "r²SCAN", "program": "our DFT code", "known_error": "On alloys and other crystals with few anions or none in our tests, it missed measured formation enthalpies by 0.05 eV per atom and volumes by 1.5% on average. Its competing phases and elements may have used any of our builds. Put on one zero, their energies agreed within 0.13 meV per atom in nine of ten, but about one magnetic run in fifty ended in another state."}, "notes": ["A learned potential took the relaxation's first steps, and DFT finished it. No distortion of lower symmetry was looked for, except any that an order of spins or orbitals brings, so the crystal may be unstable against one.", "The values with spin–orbit coupling rest on a further run, with no atom moved. All the others leave it out. In our tests on six compounds, our DFT code and VASP differed by 0.01 eV per atom on average in the coupling's effect on the formation energy.", "The hull is built from a list of measured and predicted phases of these elements, in the same method. Most of those were relaxed by a learned potential and then loosely by DFT, which in a few left the potential's cell as it was.", "In our tests the cohesive energies of 22 transition metals missed by 0.4 eV per atom on average, and a compound carries its elements' errors in proportion.", "The states at the Fermi level are averaged over about 0.1 eV.", "The formation energy is relative to bcc Ba, hcp Mg, fcc Pt and fcc Al.", "Our list of phases has no other structure of this formula, so none was compared."], "values": {"formation_energy_eV_per_atom": -0.903, "energy_above_hull_meV_per_atom": 23, "cohesive_energy_eV_per_atom": 4.64, "band_gap_eV": 0.0, "states_at_fermi_level_per_eV_per_atom": 0.43, "unenhanced_sommerfeld_coefficient_mJ_per_K2_per_mol_of_atoms": 1.02, "density_g_per_cm3": 8.84, "volume_Å3_per_atom": 21.75, "magnetic_order": "none", "formation_energy_with_spin_orbit_eV_per_atom": -0.869, "band_gap_with_spin_orbit_eV": 0.0, "states_at_fermi_level_with_spin_orbit_per_eV_per_atom": 0.43, "dimensions_of_bonding": 3, "is_polar": false, "nearest_neighbours_Å": {"Mg–Pt": 2.61, "Pt–Al": 2.61, "Ba–Pt": 3.38}, "neighbours": {"Ba": "8 Pt at 3.38 Å, 4 Mg at 3.63 Å and 4 Al at 3.63 Å", "Mg": "4 Pt at 2.61 Å, 4 Al at 3.05 Å and 4 Ba at 3.63 Å [distorted cuboctahedron]", "Pt": "2 Mg at 2.61 Å, 2 Al at 2.61 Å, 1 Pt at 2.90 Å and 4 Ba at 3.38 Å", "Al": "4 Pt at 2.61 Å, 4 Mg at 3.05 Å and 4 Ba at 3.63 Å [distorted cuboctahedron]"}, "lowest_mixture_of_other_formulas": [{"formula": "BaPt2Al2", "space_group": "P2_1/c", "share_of_atoms": 0.5, "formation_energy_eV_per_atom": -1.024, "structure_is_by_analogy": true}, {"formula": "BaMg2Pt2", "space_group": "I4/mmm", "share_of_atoms": 0.5, "formation_energy_eV_per_atom": -0.828, "structure_is_from": "OQMD"}], "energy_above_that_mixture_meV_per_atom": 23}, "structure": {"cell": {"a": 4.315, "c": 11.679}, "sites": [["Ba", "2a", 0, 0, 0], ["Mg", "2c", 0, 0.5, 0.25], ["Pt", "4e", 0, 0, 0.3758], ["Al", "2d", 0, 0.5, 0.75]], "relaxed_in": "r²SCAN", "before_relaxation": {"source": "a calculated one from the Open Quantum Materials Database", "space_group": "I-4m2", "cell": {"a": 4.384, "c": 11.54}, "sites": [["Ba", "2a", 0, 0, 0], ["Mg", "2c", 0, 0.5, 0.25], ["Pt", "4e", 0, 0, 0.3748], ["Al", "2d", 0, 0.5, 0.75]]}}, "notes_on_the_results": {"notes": ["No lower state came from starting with parallel spins."]}, "run_times": {"relaxation_and_ground_state": ["The learned potential PET-MAD, first guess at the structure, which DFT may not use (5 atoms): 27 s on 4 vCPUs (Intel Xeon).", "Our DFT code, r²SCAN single point, 5 runs (5 atoms): from 7 s (100 k-points, spin-polarised) to 23 s (864 k-points) on 4 vCPUs, summing to 57 s.", "Our DFT code, r²SCAN relaxation (5 atoms, 400 k-points, 5 steps): 18 s on 4 vCPUs (AMD EPYC).", "Our DFT code, r²SCAN relaxation (5 atoms, 864 k-points, 5 steps): 8 s on 16 vCPUs (AMD EPYC).", "Our DFT code, r²SCAN single point with band energies (5 atoms, 400 k-points, bands at 184 k-points): 24 s on 4 vCPUs (AMD EPYC).", "Our DFT code, r²SCAN single point with density of states (5 atoms, 243 k-points, 1,944-point k-mesh for the density of states): 17 s on 4 vCPUs (AMD EPYC).", "Our DFT code, r²SCAN+SOC single point with density of states (5 atoms, 243 k-points, 1,944-point k-mesh for the density of states): 18 s on 16 vCPUs (AMD EPYC).", "Together these used 16 vCPU-minutes."]}}